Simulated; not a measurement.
{"step": "CN* → C* + N*", "face": "NbSi₂(10-12)", "about": "Part of a network of reactions for the thermal atomic layer deposition of NbSi2 on itself. The slab was cut from the crystal at rev-vdW-DF2's lattice (a = 4.810, c = 6.607 Å), and is 7.6 Å thick, with its lowest 52% of atoms held and Si outermost. In rev-vdW-DF2 it had the lowest surface energy, by only 1 to 3%, of 24 endings of 6 low-index faces that aren't polar, each in its smallest cell, at chemical potentials midway between those of the film's equilibria with its two neighbouring solids. In rev-vdW-DF2's tests of this slab with Cl, CO and an adatom, a finer k-mesh than the energies' moved an energy of adsorption by up to 0.006 eV (0.5%), a wider cell (where the site was the same) by 0.01 eV (1.0%), and more held layers by 0.03 eV (2.5%), where the percentages are of those energies' mean size.", "method": "Plane-wave PAW DFT in our DFT code. rev-vdW-DF2 made the structures and vibrations, from starts that learned potentials proposed, and r²SCAN+rVV10, optB88-vdW and RPBE are single points on those structures. optB88-vdW is close kin to rev-vdW-DF2, so their agreement shows little, and RPBE has no dispersion, so it binds large fragments too weakly. A star marks what is adsorbed. Each fragment is alone in its cell on a clean face, where a film that grows is crowded and rough. Energies are electronic, with no zero-point energy unless they say so. The slab is Nb27Si60, with its lowest 45 atoms held, in a cell of 1.53 nm² by 22.5 Å, with a dipole correction. Its k-mesh is 2×2 shifted for structures and 3×3 shifted for energies, which are extrapolated from a Gaussian smearing of 0.2 eV. Each energy had a search for lower electronic states. rev-vdW-DF2's also tested for a magnet, and the other methods have spin only where it found one. Wavenumbers are with the slab held still, so by the reduced mass the stretch of a bond to one of its atoms is too low, by up to about half where that atom is much the lighter. Reactants and products are each at their lowest found, and apart, from runs that aren't among those timed here. Atoms count as bonded within 1.22 times the sum of their covalent radii plus 0.1 Å, and hollows of different stacking aren't told apart.", "search": "The learned potential PET-MAD began 18 scans and 40 guesses with the bonds half made, and refined the lowest, which it also tried at 24 other places. Another learned potential climbed from 32 copies of the lowest tops. DFT tried 2 of the lowest paths, and a lower one may exist. Moves between sites and conformers are taken to be faster than the step. One calculator jumped between all these structures, which is the likely cause of any warning on its trajectory's energy.", "known_errors": ["Against 15 barriers of small molecules on Ru, Rh, Ir and NiAl, derived from measurements (three are those of functionals that match molecular beams, one of them RPBE), the mean absolute error was 0.41 eV (46% of the mean size) in rev-vdW-DF2, 0.50 (55%) in r²SCAN+rVV10, 0.35 (39%) in optB88-vdW and 0.16 (18%) in RPBE. On average rev-vdW-DF2 put the 7 from the gas 0.56 eV (77%) too low, the 5 splittings on the surface 0.29 eV (31%) too low and the 3 recombinations 0.28 eV (22%) too high. In rev-vdW-DF2, 29 differences between them of over 0.2 eV (0.87 on average) were 58% off, and 86% had the right sign. So rev-vdW-DF2 missed our pass mark (0.2 eV and 25%, with differences under 50% off and 85% right in sign). RPBE met it. Trends between faces are barely tested. No measured case had a halogen, a precursor or a large ligand, or was on Mo or a silicide.", "A random 162 steps were searched again on PET-MAD alone, about three times as hard and from another seed. In rev-vdW-DF2 its top was over 0.1 eV lower (about 14% of a typical barrier) in 24, and that much higher in 11. Only 10 of the lower ones were converged saddles that lead to the products, and those were at most 0.5 eV lower.", "As a test of the program alone, VASP made r²SCAN+rVV10 single points on the same structures for 1099 steps of smaller fragments without spin. Its barriers differed from our DFT code's by a mean 0.004 eV (0.6% of their mean size), and by at most 0.03."], "outcome": "The top is a saddle that was converged on DFT's forces, with a negative curvature along its mode. DFT relaxations from its two sides gave the structures before and after it. Those could stop at 0.05 eV/Å, so either may be a shelf and no true minimum.", "top_above_the_reactants_eV": {"rev-vdW-DF2": 1.47, "r²SCAN+rVV10": 1.54, "optB88-vdW": 1.38, "RPBE": 1.59, "range": "0.21 eV, 14% of their mean size (0.16 eV without RPBE)"}, "reaction_energy_eV": {"rev-vdW-DF2": -0.46, "r²SCAN+rVV10": -0.48, "optB88-vdW": -0.59, "RPBE": -0.27, "range": "0.32 eV, 71% of their mean size (0.13 eV without RPBE)", "signs": "agree"}, "rates": {"about": "By transition-state theory, at kT/h over the highest in free energy of the top and the two sides, with no tunnelling, diffusion or count of equivalent paths. Where two fragments meet, a constant is per site, and is to be multiplied by both coverages. The adsorbate's atoms vibrate harmonically on a rigid slab, with imaginary modes and those under 50 cm⁻¹ raised to that, which understates the entropy of what is loosely bound.", "°C": [200, 300, 400], "forward": {"rev-vdW-DF2_zero_point_change_to_the_top_eV": -0.07, "rev-vdW-DF2_prefactor_over_the_top_at_300_°C_per_s": "8.8e+12", "log10_rate_constant_per_s": {"rev-vdW-DF2": [-2.0, 0.6, 2.5], "r²SCAN+rVV10": [-2.8, 0.0, 2.0], "optB88-vdW": [-1.0, 1.4, 3.2], "RPBE": [-3.3, -0.5, 1.6], "range": [2.3, 1.9, 1.6], "range_without_RPBE": [1.8, 1.4, 1.2]}}, "backward": {"rev-vdW-DF2_zero_point_change_to_the_top_eV": -0.04, "rev-vdW-DF2_prefactor_over_the_top_at_300_°C_per_s": "1.0e+13", "log10_rate_constant_per_s": {"rev-vdW-DF2": [-7.1, -3.6, -1.1], "r²SCAN+rVV10": [-8.2, -4.4, -1.8], "optB88-vdW": [-7.6, -4.0, -1.4], "RPBE": [-6.5, -3.0, -0.6], "range": [1.7, 1.4, 1.2], "range_without_RPBE": [1.1, 0.8, 0.7]}}}, "in_rev-vdW-DF2": {"apart": {"CN*": "C to 2 Nb; N to 1 Nb and 1 Si", "C*": "C to 3 Nb and 3 Si", "N*": "N to 2 Nb and 1 Si"}, "along_the_path": {"before": {"eV_against_the_top_on_the_structures_mesh": -0.35, "parting_C1–N2_Å": 1.43, "bonded": "C to 3 Nb and 2 Si; N to 1 Nb and 1 Si"}, "top": {"eV_against_the_top_on_the_structures_mesh": 0.0, "parting_C1–N2_Å": 1.86, "bonded": "C to 3 Nb and 2 Si; N to 2 Nb and 1 Si"}, "after": {"eV_against_the_top_on_the_structures_mesh": -1.48, "parting_C1–N2_Å": 2.99, "bonded": "C to 2 Nb and 2 Si; N to 2 Nb and 1 Si"}}, "at_the_top": {"bonds_to_the_slab_Å": {"C1–Si(s)": [1.84, 1.97], "C1–Nb(s)": [2.46, 2.48, 2.54], "N2–Si(s)": [1.78], "N2–Nb(s)": [2.02, 2.64]}, "own_bonds_Å": {"C1–N2": 1.86}, "bader_charge_e": -3.04, "bader_charges_e": {"C1": -1.64, "N2": -1.41}, "work_function_eV": {"clean": 4.98, "with_it": 4.89}, "d_band_centre_of_the_bonded_atoms_when_clean_eV": 0.61, "largest_move_of_a_slab_atom_Å": 1.04, "wavenumbers_cm-1": "439i 284 341 360 647 663", "structure_Å": "C1 0.00 0.00 -0.49; N2 -0.58 1.70 -0.02; Si(s) 0.40 -0.09 -2.29; Nb(s) -2.04 -1.23 -1.20; Nb(s) 1.05 2.24 -1.08; Nb(s) 2.39 -0.54 -0.70; Si(s) 0.23 -1.81 0.25; Nb(s) -1.90 3.41 -1.54; Si(s) -2.23 1.04 -0.04"}}, "notes_on_the_results": {"doubts": ["N* moves an atom of the slab by 0.78 Å, so it doesn't simply lie on the face as that was cut.", "The top moves an atom of the slab by 1.04 Å, so it doesn't simply lie on the face as that was cut."]}, "run_times": ["a search for a fragment's poses with the learned potential PET-MAD (89 atoms): 134 s on 16 vCPUs (AMD EPYC).", "a search for a step's saddles with the learned potential PET-MAD (89 atoms): 1,371 s on 16 vCPUs (AMD EPYC).", "rev-vdW-DF2 search for a saddle and its ends in our DFT code, with the learned potential PET-MAD choosing the steps, 2 runs (89 atoms): 585 to 678 s each on 16 vCPUs (Intel Xeon).", "rev-vdW-DF2 relaxation of a slab in our DFT code (87 atoms): 33 s on 16 vCPUs (AMD EPYC).", "rev-vdW-DF2 single point on a slab in our DFT code, with a search for lower electronic states, 3 runs (87 to 89 atoms): 16 to 509 s each on 16 vCPUs (AMD EPYC, Intel Xeon).", "r²SCAN+rVV10 single point on a slab in our DFT code, with a search for lower electronic states, 2 runs (87 to 89 atoms): 126 to 710 s each on 16 vCPUs (AMD EPYC, Intel Xeon).", "optB88-vdW single point on a slab in our DFT code, with a search for lower electronic states, 2 runs (87 to 89 atoms): 36 to 144 s each on 16 vCPUs (AMD EPYC, Intel Xeon).", "RPBE single point on a slab in our DFT code, with a search for lower electronic states, 2 runs (87 to 89 atoms): 31 s each on 16 vCPUs (AMD EPYC).", "searches for saddles and their ends with a learned potential, and not DFT (89 atoms): 5 s on one shared H100.", "rev-vdW-DF2 force constants of an adsorbate by finite differences in our DFT code (89 atoms): 175 s on 16 vCPUs (AMD EPYC)."]}